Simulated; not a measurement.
{"formula": "Sr2Ir12Si7", "space_group": "P-6", "property": "optical response and colour of a metal", "method": {"name": "r²SCAN", "program": "dft", "known_error": "In our tests on 21 metals, its reflectance near 633 nm missed the measured one by 4 percentage points in the median, but by 19 to 28 in copper, TiN and AuAl₂, and in an earlier test by 38 in VN."}, "notes": ["The spectrum is that of independent particles, without local fields or spin–orbit coupling. The free electrons' damping isn't calculated, but taken as 0.1 eV. The transitions between bands are smeared by 0.1 eV, and their lifetimes, which would smooth peaks and dips, are left out.", "A reflectance is a flat surface's at normal incidence, and the colour is that of its mirror reflection in daylight. They and ε are means over polarisations. The film is free-standing and has that mean ε, and the sunlight is AM1.5G. The sphere is far smaller than the wavelength, and a value for a range is a mean over photon energy.", "The lowest plasmon is taken as the first energy at which ε₁ rises through zero with an ε₂ under 2, or under 5 if that zero is sharp. The strongest peak of energy loss can lie far higher. Over 8 eV ε₁ often grazes zero, so the plasmon can be many eV wide, and another zero could have counted. Its energy hasn't been tested against measurement."], "structure": {"cell": {"a": 9.708, "c": 3.919}, "sites": [["Sr", "1a", 0, 0, 0], ["Sr", "1d", "1/3", "2/3", 0.5], ["Ir", "3j", 0.1017, 0.3935, 0], ["Ir", "3j", 0.3962, 0.2169, 0], ["Ir", "3k", 0.0526, 0.771, 0.5], ["Ir", "3k", 0.5375, 0.1046, 0.5], ["Si", "1e", "2/3", "1/3", 0], ["Si", "3j", 0.0736, 0.6262, 0], ["Si", "3k", 0.2669, 0.043, 0.5]], "relaxed_in": "r²SCAN", "starting_structure": "a calculated one from the Alexandria database"}, "values": {"unscreened_plasma_energy_of_free_electrons_eV": 1.74, "least_unscreened_plasma_energy_over_polarisations_eV": 1.3, "polarisation_of_plasmon_and_onset": "along c", "lowest_plasmon_eV": 21.32, "interband_onset_eV": null, "reflectance_percent": {"450 nm": 49, "550 nm": 51, "633 nm": 51, "650 nm": 52}, "permittivity_at_633_nm": {"ε1": 3.9, "ε2": 21}, "interband_ε2": {"0.5 eV": 65, "0.75 eV": 38, "1 eV": 29, "1.25 eV": 32, "1.5 eV": 33, "2 eV": 21, "3 eV": 15, "5 eV": 8.2}, "colour_CIELAB": {"L*": 77, "a*": 0, "b*": 2, "C*": 2}, "sunlight_absorbed_by_an_opaque_piece_percent": 45, "daylight_through_a_10_nm_film_percent": 22, "width_of_hyperbolic_range_eV": 0.0, "absorption_of_a_small_sphere_in_water_um2_per_um3": {"400 to 700 nm": 13, "700 to 1350 nm": 4.0}, "mean_interband_ε2_from_800_to_2500_nm": 37}, "ground_state": {"method": "r²SCAN", "program": "dft", "energy_above_hull_meV_per_atom": 0, "magnetic_order": "none"}, "notes_on_the_results": {"notes": ["The free electrons' plasma energy is 1.74 eV (1.3 across c and 2.4 along c). The plasmon is given for light polarised along c, where the crystal conducts best. That polarisation's ε₁ first rises through zero at 0.30 eV, but with an ε₂ of 104 that is too damped to count as a plasmon. The lowest zero that is sharp, or has little loss, is the plasmon at 21.32 eV.", "For light polarised along c, the ε₂ of the transitions between bands is already over 1 at 0.3 eV, the lowest energy that is looked at, so no onset is given. A clear window, in which it stays under 1 just above the plasmon, is looked for only where the plasmon lies under 5 eV.", "At 633 nm, depending on the polarisation, it reflects 52% across c and 50% along c, a contrast of 2 points.", "The absorption of a small sphere of it in water has no strong, clear peak between 0.5 and 5 eV, but rises to 49 μm² per μm³ by 5 eV. The sphere's plasmon needs ε₁ near −3.5 and a small ε₂.", "From 3.15 eV to 3.92 eV, ε₁ is negative for one polarisation and positive for another, and that is the widest of several such stretches. But to count as hyperbolic it has to be larger in size than ε₂ in both, and no such range is 0.05 eV wide. Within that stretch it comes nearest at 3.32 eV, where ε is −1.8 + 14i across c and 1.6 + 13i along c."]}, "run_times": {"this_property": ["r²SCAN single point with independent-particle optics (21 atoms, 275 k-points, 295 bands, k·p interpolation between the k-points): 67 s on 16 vCPUs (AMD EPYC)."]}}